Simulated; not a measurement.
{"formula": "RbScSe4", "space_group": "P4/nbm", "property": "Bader charges", "method": {"name": "r²SCAN+rVV10, with Bader's analysis of the density", "program": "our DFT code", "known_error": "In our tests on over 100 crystals, our DFT code's and VASP's mean charges of an element differed by 0.01 e in the median, and by about 0.3 e at most, in perchlorates, where our DFT code's match a calculation with all the electrons."}, "notes": ["A Bader charge is not an oxidation state: in a salt it's usually smaller, and in an alloy it also counts how the atoms share the space.", "Our own script averages the atoms' charges, and gives any maximum of the density on a bond between two like atoms of a non-metal or metalloid to those atoms."], "caution": "The crystal's structure or ground state is in some doubt; see the notes after the results.", "structure": {"origin_choice": 2, "cell": {"a": 6.079, "c": 8.384}, "sites": [["Rb", "2a", 0.25, 0.25, 0], ["Sc", "2b", 0.25, 0.25, 0.5], ["Se", "8m", 0.1102, 0.8898, 0.3083]], "relaxed_in": "r²SCAN+rVV10", "starting_structure": "a calculated one, made by putting other elements into a structure from the Materials Project or the Crystallography Open Database and relaxing it with the learned potential PET-OMat"}, "values": {"mean_charges_e": {"Rb": 0.8, "Sc": 1.77, "Se": -0.64}, "mean_basin_volumes_Å3": {"Rb": 28.3, "Sc": 11.0, "Se": 28.9}}, "ground_state": {"method": "r²SCAN+rVV10", "program": "our DFT code", "energy_above_hull_meV_per_atom": 19, "magnetic_order": "none"}, "notes_on_the_results": {"notes": ["The remaining notes are on the crystal's structure and ground state.", "In r²SCAN+rVV10, a gap as narrow as this crystal's is often half the real one, or less."]}, "run_times": {"this_property": ["Our DFT code, r²SCAN+rVV10 single point with Bader charges (12 atoms, 108 k-points): 42 s on 4 vCPUs (Intel Xeon)."]}}